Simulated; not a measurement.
{"formula": "C6H2PO2F5", "space_group": "P2_1", "property": "point defect", "of": {"defect": "F vacancy", "site": ["F", "2a", 0.214, 0.455, 0.244]}, "method": {"name": "DD-RSH-CAM supercell at one k-point, with the atoms held where r²SCAN+rVV10 left them after a search in PBEsol, and corrected for its size", "program": "VASP 6.6.1, with our DFT code for the band gap and the permittivities, and pydefect 0.10.1 for the correction", "known_error": "Seven anion vacancies' levels were 0.2 eV from measured ones on average."}, "notes": ["Charges from +3 to −1 were calculated, in a supercell of 128 atoms whose images lie 11.9 Å apart. There, at one mean-value k-point, away from Γ, VASP relaxed eleven defect structures with PBEsol, and then, with r²SCAN+rVV10, the best at each charge that the defect held. A relaxation stops, often at its first step in the second functional, once it is predicted to gain under 4 meV more in the first or 8 meV in the second, and that gain is counted. One that runs out of steps may have up to 50 meV left. The size correction (after Kumagai and Oba) uses a static permittivity of 2.8 to 3.5 by axis. Of three sites it is on the one that is lowest at a charge of +1, by 0.05 and 0.08 eV in PBEsol. Its other charges were started only there, and on another site its levels may differ. Of the five sites that F has, only three were calculated.", "In our tests on nine oxides of Zn, Cd or main-group metals, DD-RSH-CAM's gap was always wider than the measured one, by 0.7 eV on average. So this gap may be too wide, and levels may lie nearer one edge or both than is given.", "The remaining notes are on the crystal's structure and ground state.", "In a crystal of molecules, the gap in r²SCAN+rVV10 was typically 35 to 45% narrower than by G₀W₀ in our tests."], "caution": "Some of these results are doubtful; see the notes after them.", "structure": {"cell": {"a": 5.934, "b": 5.814, "c": 10.704, "beta": 93.9}, "sites": [["C", "2a", 0.0971, 0, 0.3838], ["C", "2a", 0.1105, 0.1921, 0.7899], ["C", "2a", 0.1014, 0.6468, 0.2688], ["C", "2a", 0.116, 0.5479, 0.671], ["C", "2a", 0.216, 0.3946, 0.7565], ["C", "2a", 0.2062, 0.7979, 0.3543], ["H", "2a", 0.1, 0.2289, 0.0557], ["H", "2a", 0.472, 0.0007, 0.8872], ["P", "2a", 0.2457, 0.0184, 0.9137], ["O", "2a", 0.1363, 0.7888, 0.9229], ["O", "2a", 0.2561, 0.1721, 0.0327], ["F", "2a", 0.1966, 0.1471, 0.4644], ["F", "2a", 0.2199, 0.7426, 0.643], ["F", "2a", 0.214, 0.455, 0.244], ["F", "2a", 0.42, 0.4458, 0.8088], ["F", "2a", 0.4102, 0.7513, 0.4072]], "relaxed_in": "r²SCAN+rVV10", "starting_structure": "a calculated one from the Materials Cloud three-dimensional crystals database, as copied in the data set Massive Atomic Diversity"}, "values": {"host_band_gap_eV": 7.37, "stable_charges": [0, -1], "transition_levels": [{"charges": "0/-1", "above_valence_band_eV": 4.66, "below_conduction_band_eV": 2.71}]}, "ground_state": {"method": "r²SCAN+rVV10", "program": "our DFT code", "energy_above_hull_meV_per_atom": 462, "magnetic_order": "none"}, "notes_on_the_results": {"notes": ["VASP then ran DD-RSH-CAM on three of the defect's structures and on the perfect cell, with the atoms held. Those are the states that were stable in r²SCAN or might become so, and the hybrid hasn't tested any other charge. The valence-band top is the perfect cell's highest level, moved by r²SCAN's step from its k-point to the true top, and the gap of 7.4 eV is DD-RSH-CAM's by our DFT code. DD-RSH-CAM's share of exact exchange falls from 100% at short range to 41% at long range, which is the inverse of the crystal's electronic permittivity, and is half way between at 0.4 Å.", "As the Fermi level rises through the gap, the defect's charge goes from 0 to −1. (0/−1) lies 4.66 eV above the valence-band top and 2.71 eV below the conduction-band bottom. No positive state was found to be stable in the gap (though the crossing (+1/0) lies only 0.21 eV inside the valence band).", "Counting from the valence-band top, the study from r²SCAN+rVV10's energies, in HSE06's gap of 5.0 eV, has (0/−1) at 3.08 eV. That puts (0/−1) 1.96 eV below HSE06's conduction-band bottom.", "At a charge of 0, with one unpaired electron and 65% of the atoms' spin on one C, its nearest C (at first 1.34 Å away) moves about 0.1 Å inwards. At a charge of −1, its nearest C (at first 1.34 Å away) moves about 0.35 Å inwards.", "At a charge of +1, DD-RSH-CAM leaves a force of 3.2 eV/Å, net of any in the perfect cell, on an atom of a localised state that misses being stable by 0.21 eV, so that state might gain up to some tenths of an eV by relaxing."]}, "run_times": {"this_property": ["Our DFT code, r²SCAN DFPT permittivity and Born charges with their ground state (32 atoms, 36 k-points, further k-points of its own for the field's response): 27 s on 16 vCPUs (Intel Xeon).", "Our DFT code, RPA@r²SCAN dielectric matrix at one q-point with its ground state (32 atoms, 2 k-points, 1,537 empty bands, 150 eV screening cutoff): 57 s on 16 vCPUs (Intel Xeon).", "Our DFT code, DD-RSH-CAM single point (32 atoms, 18 k-points): 92 s on 16 vCPUs (Intel Xeon).", "Our DFT code, DD-RSH-CAM's screened stand-in single point with band energies (32 atoms, 18 k-points, bands at 4 k-points): 2.5 min on 16 vCPUs (AMD EPYC).", "Our DFT code, r²SCAN single point (32 atoms, 36 k-points): 25 s on 4 vCPUs (AMD EPYC).", "Our DFT code, r²SCAN single point (32 atoms, 120 k-points): 19 s on 16 vCPUs (AMD EPYC).", "Our DFT code, r²SCAN single point with band energies, 3 runs (32 atoms): from 14 s (36 k-points, bands at 28 k-points) to 31 s (36 k-points, bands at 85 k-points) on 16 vCPUs, summing to 60 s.", "Our DFT code, HSE06 single point with band energies (32 atoms, 18 k-points, bands at 3 k-points): 2.2 min on 16 vCPUs (Intel Xeon).", "Our DFT code, r²SCAN DFPT Γ-point phonons, permittivity and Born charges with their ground state (32 atoms, 36 k-points, further k-points of its own for the field's response): 2.4 min on 16 vCPUs (Intel Xeon).", "pydefect, finite-size charge corrections, 12 runs: 2 to 3 s each on 4 vCPUs, summing to 28 s.", "Its runs, timed or not, include those on the perfect crystal, and the semilocal search for the defect's structures."]}}